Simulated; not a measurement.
{"formula": "Mn3Sn", "space_group": "P6_3/mmc", "property": "surface energy and work function", "of": {"face": "(0 0 0 1)", "terminations": ["Mn3Sn, with Mn3Sn at 2.31 Å beneath it as cut", "Mn3Sn, with Mn3Sn at 2.31 Å beneath it as cut"]}, "method": {"name": "r²SCAN on a slab", "program": "dft", "known_error": "In our r²SCAN tests on four faces of Fe and Ni, work functions were 0.25 to 1.0 eV too low, and Fe's mean surface energy matched measurement; other magnets' are untested."}, "notes": ["The slab was started in the crystal's magnetic order, and no other was tried at the face.", "The surface stress is rough: in our test on one face of a metal, it went from 0.8 to 1.9 N/m with the mesh and the thickness.", "The moments are sizes, for each element's outermost atoms, however deep those lie. Each is within a sphere whose radius is about 0.4 of its atom's shortest bond, so a change in that bond at the face changes the value by that alone.", "The cut breaks 21.0 Mn–Mn (2.80 to 2.84 Å) and 21.0 Mn–Sn (2.84 to 2.89 Å) bonds per nm², for the two new faces together.", "The slab's two sides end in the same planes, but their atoms may lie differently, so its energy and stress are their means, and any pair of numbers has one for each.", "The slab is bare and stoichiometric. A learned potential (PET-OMat) chose its cut and starting positions, from which r²SCAN relaxed it, with its middle held. A reconstruction may have been missed, and no other thickness was tried.", "The values leave out spin–orbit coupling.", "The remaining notes are on the crystal's structure and ground state.", "A real form can lie above another if it is made at high pressure or temperature. DFT can also misrank two forms, as r²SCAN puts rutile above anatase, and hcp Co above bcc.", "r²SCAN can give a metal moments that are too large, or that the real one lacks, and can choose the wrong order.", "r²SCAN's large moments on Mn made several metals' volumes over 5% too large in our tests."], "caution": "The crystal's structure or ground state is in some doubt; see the notes after the results.", "values": {"mean_surface_energy_J_per_m2": 1.03, "work_function_eV": [4.25, 4.14], "mean_tensile_surface_stress_averaged_over_directions_N_per_m": 1.6, "outer_atoms_move_out_from_slab_middle_A": [{"Mn": {"least": 0.01, "greatest": 0.12}, "Sn": 0.17}, {"Mn": 0.01, "Sn": 0.19}], "moment_within_spheres_of_topmost_atoms_μB": [{"Mn": 4.07}, {"Mn": 4.07}], "their_moment_within_spheres_in_the_crystal_μB": [{"Mn": 3.79}, {"Mn": 3.82}]}, "structure": {"cell": {"a": 5.743, "c": 4.621}, "sites": [["Mn", "6h", 0.8381, 0.6762, 0.25], ["Sn", "2c", "1/3", "2/3", 0.25]], "relaxed_in": "r²SCAN", "starting_structure": "a measured one from the Crystallography Open Database", "slab": {"atoms": 48, "thickness_A": 13.9, "surface_cell": {"a": 5.72, "b": 9.98, "gamma": 90.0}}}, "ground_state": {"method": "r²SCAN", "program": "dft", "energy_above_hull_meV_per_atom": 17, "magnetic_order": "antiferromagnetic"}, "notes_on_the_results": {"notes": ["The remaining notes are on the crystal's structure and ground state.", "The crystal lies 17 meV per atom above another structure of this formula, one built by analogy with a form of Ni₃Sn, in space group Pm-3m.", "A non-collinear magnetic order, of which none was calculated, is likely to be lower.", "In its magnetic order, a distortion strains the crystal by up to 0.4% and shifts atoms by up to 0.04 Å, which is averaged out in the structure that is given."]}, "run_times": {"this_property": ["The learned potential PET-OMat, first guess at the structure, which DFT may not use (16 atoms): 10 s on 4 vCPUs (AMD EPYC).", "The learned potential PET-OMat, screening and relaxations of candidate slabs, 3 runs (at most 96 atoms): from 36 s (1 face) to 3.1 min (10 faces) on 16 vCPUs (AMD EPYC), summing to 4.5 min.", "r²SCAN relaxation in a fixed cell, 3 runs (spin-polarised, cell with vacuum): from 34 min (32 atoms, 56 k-points, 6 steps) to 5.2 h (64 atoms, 20 k-points, 5 steps) on 16 vCPUs, summing to 6.4 h.", "r²SCAN single point, 5 runs (spin-polarised): from 2.6 min (16 atoms, 900 k-points) to 28 min (48 atoms, 60 k-points, cell with vacuum) on 16 vCPUs, summing to 79 min.", "r²SCAN single point (64 atoms, 40 k-points, spin-polarised, cell with vacuum): 41 min on 32 vCPUs (AMD EPYC).", "Together these used 147 vCPU-hours.", "These runs were for 3 cuts of its faces together."]}}